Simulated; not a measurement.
{"formula": "YVO4", "space_group": "I4_1/a", "property": "point defect", "of": {"defect": "interstitial V"}, "method": {"name": "DD-RSH-CAM supercell at one k-point, with the atoms held where r²SCAN left them after a search in PBEsol, and corrected for its size", "program": "Our DFT code for the hybrid's energies, with VASP 6.6.1 for the search and the defect's orbitals, our DFT code for the band gap and the permittivities, and pydefect 0.10.1 for the correction", "known_error": "This sort of defect wasn't checked systematically, but donors' levels deeper than 0.1 eV were 0.4 eV from measured ones on average, and anion vacancies' 0.2 eV. Those checks against measurement, and any on this hybrid's levels in the notes, took its energies from VASP, and weren't repeated with our DFT code's, which are used here."}, "notes": ["Charges from +5 to −1 were calculated, in a supercell of 60 atoms whose images lie 9.7 Å apart. There, at one mean-value k-point, away from Γ, VASP relaxed 32 defect structures with PBEsol, and then, with r²SCAN, the best at each charge that the defect held. A relaxation stops, often at its first step in the second functional, once it is predicted to gain under 4 meV more in the first or 8 meV in the second, and that gain is counted. One that runs out of steps may have up to 50 meV left. The size correction (after Kumagai and Oba) uses a static permittivity of 12.0 to 17.4 by axis.", "Only its likeliest places were calculated, so a lower one may have been missed. Only the nearest neighbours are listed, so longer bonds may be left out.", "The remaining notes are on the crystal's structure and ground state.", "A real form can lie above another if it is made at high pressure or temperature. DFT can also misrank two forms, as r²SCAN puts rutile above anatase, and hcp Co above bcc.", "In our tests on thirteen oxides of pentavalent V, the gap in r²SCAN was from 13% narrower than the measured one to 30% wider, and more often wider."], "caution": "Some of these results are doubtful; see the notes after them.", "values": {"host_band_gap_eV": 5.71, "stable_charges": [5, 4, 3, 2, 0, -1], "transition_levels": [{"charges": "+5/+4", "above_valence_band_eV": 0.7, "below_conduction_band_eV": 5.01}, {"charges": "+4/+3", "above_valence_band_eV": 1.36, "below_conduction_band_eV": 4.36}, {"charges": "+3/+2", "above_valence_band_eV": 2.34, "below_conduction_band_eV": 3.37}, {"charges": "+2/0", "above_valence_band_eV": 2.64, "below_conduction_band_eV": 3.07}, {"charges": "0/-1", "above_valence_band_eV": 4.76, "below_conduction_band_eV": 0.95}]}, "structure": {"origin_choice": 2, "cell": {"a": 5.028, "c": 11.203}, "sites": [["Y", "4a", 0, 0.25, 0.125], ["V", "4b", 0, 0.25, 0.625], ["O", "16f", 0.1446, 0.0034, 0.2946]], "relaxed_in": "r²SCAN", "starting_structure": "a calculated one from the Materials Project"}, "ground_state": {"method": "r²SCAN", "program": "our DFT code", "energy_above_hull_meV_per_atom": 24, "magnetic_order": "none"}, "notes_on_the_results": {"notes": ["VASP then ran DD-RSH-CAM on seven of the defect's structures and on the perfect cell, with the atoms held. Those are the states that were stable in r²SCAN or might become so, and the hybrid hasn't tested any other charge. The valence-band top is the perfect cell's highest level, moved by r²SCAN's step from its k-point to the true top, and the gap of 5.7 eV is DD-RSH-CAM's by our DFT code. DD-RSH-CAM's share of exact exchange falls from 100% at short range to 22% at long range, which is the inverse of the crystal's electronic permittivity, and is half way between at 0.3 Å. Where a band edge is made of d levels whose shell isn't full, DD-RSH-CAM's gap can be far too wide: by 1 to 3 eV in the monoxides from MnO to NiO (Liu et al., 2020, J. Phys.: Condens. Matter 32, 015502). In our tests it is 0.7 eV too wide in TiO₂, whose shell is empty, and in LiCoO₂, whose cobalt has no moment, it is 6.5 eV where HSE06 gives 4.2. Our DFT code then ran each of VASP's DD-RSH-CAM supercells again, with its own PAW files, starting from VASP's spins, and sought no other spin. The hybrid's energies and forces, the potentials for its size corrections and the perfect cell's levels are all our DFT code's. VASP's runs give only the shapes and heights of the defect's orbitals, which decide whether a state counts, and the atoms' shares of the spin.", "As the Fermi level rises through the gap, the defect's charge goes from +5 to +4, then +3, then +2, then 0, then −1. (+5/+4) lies 0.70 eV above the valence-band top and 5.01 eV below the conduction-band bottom. (+4/+3) lies 1.36 eV above the valence-band top and 4.36 eV below the conduction-band bottom. (+3/+2) lies 2.34 eV above the valence-band top and 3.37 eV below the conduction-band bottom. (+2/0) lies 2.64 eV above the valence-band top and 3.07 eV below the conduction-band bottom. It takes more than one electron at once (negative U), and there the charge +1 lies 0.14 eV higher. (0/−1) lies 4.76 eV above the valence-band top and 0.95 eV below the conduction-band bottom.", "Counting from the valence-band top, the study from r²SCAN's energies, in HSE06's gap of 4.4 eV, has (+5/+4) at 0.77 eV; (+4/+3) at 1.27 eV; (+3/+2) at 2.18 eV; (+2/+1) at 2.68 eV; (+1/0) at 3.09 eV; (0/−1) at 3.72 eV. That puts (+5/+4) 3.63 eV, (+4/+3) 3.13 eV, (+3/+2) 2.22 eV, (+2/+1) 1.72 eV, (+1/0) 1.31 eV and (0/−1) 0.68 eV below HSE06's conduction-band bottom. That study's figures are by VASP.", "At a charge of +3, with two unpaired electrons and 92% of the atoms' spin on two V, it has 6 O at 1.81 to 2.09 Å. At a charge of +2, with one unpaired electron and 94% of the atoms' spin on two V, it has 6 O at 1.89 to 2.04 Å. At a charge of +4, with one unpaired electron and 91% of the atoms' spin on one V, it has 6 O at 1.86 to 1.93 Å. At a charge of +5, it has 6 O at 1.77 to 2.02 Å. At a charge of 0, with three unpaired electrons and 96% of the atoms' spin on four V, it has 6 O at 1.88 to 2.07 Å.", "At a charge of +3, DD-RSH-CAM leaves a force of 2.8 eV/Å, net of any in the perfect cell, on an atom, so that state might gain up to some tenths of an eV by relaxing.", "Where V has a partly filled d or f shell, its levels are less sure, since its structures and spins are r²SCAN's, and a hybrid too can misplace such a shell. At a charge of +5 the correction for the cell's size is 3.4 eV. It takes the charge as a point, and hasn't been tested here at so high a charge, so what rests on that state is less sure than usual.", "In the study in r²SCAN, the last electron at a charge of −1 is bound hardly more deeply, if at all, than one that traps itself in the perfect crystal, which gains 0.64 eV with its self-interaction avoided. So it may belong or pass to the host, and that charge may not be stable.", "The remaining notes are on the crystal's structure and ground state.", "The crystal lies 24 meV per atom above another structure of this formula, a measured one (COD 9009764) in space group I4_1/amd."]}, "run_times": {"this_property": ["Our DFT code, r²SCAN DFPT permittivity and Born charges with their ground state (12 atoms, 75 k-points, further k-points of its own for the field's response): 6 s on 16 vCPUs (AMD EPYC).", "Our DFT code, RPA@r²SCAN dielectric matrix at one q-point with its ground state (12 atoms, 9 k-points, 1,271 empty bands, 150 eV screening cutoff): 18 s on 16 vCPUs (AMD EPYC).", "Our DFT code, DD-RSH-CAM single point (12 atoms, 32 k-points): 17 s on 16 vCPUs (AMD EPYC).", "Our DFT code, DD-RSH-CAM's screened stand-in single point with band energies (12 atoms, 32 k-points, bands at 2 k-points): 28 s on 16 vCPUs (AMD EPYC).", "Our DFT code, r²SCAN single point (12 atoms, 75 k-points): 4 s on 4 vCPUs (Intel Xeon 6975P-C).", "Our DFT code, HSE06 single point with band energies (12 atoms, 32 k-points, bands at 2 k-points): 19 s on 16 vCPUs (Intel Xeon).", "Our DFT code, r²SCAN single point with band energies (12 atoms, 128 k-points, bands at 4 k-points): 6 s on 4 vCPUs (AMD EPYC).", "Our DFT code, r²SCAN DFPT Γ-point phonons, permittivity and Born charges with their ground state (12 atoms, 75 k-points, further k-points of its own for the field's response): 27 s on 4 vCPUs (Intel Xeon 6975P-C).", "pydefect, finite-size charge corrections, 50 runs: 2 to 5 s each on 4 vCPUs (AMD EPYC), summing to 2.1 min.", "Our DFT code, DD-RSH-CAM single point of a supercell, 8 runs (1 k-point): from 3.1 min (60 atoms) to 55 min (61 atoms, spin-polarised) on 4 vCPUs (Intel Xeon), summing to 2.9 h.", "Its runs, timed or not, include those on the perfect crystal, and the semilocal search for the defect's structures."]}}